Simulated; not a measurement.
{"material": "A free film of monoclinic (P2₁/c) Hf0.5Zr0.5O2 with (110) faces, 3 layers of cations thick, at its crystal's own lattice, bare", "series": ["A free film of monoclinic (P2₁/c) Hf0.5Zr0.5O2 with (110) faces, at its crystal's own lattice, bare. What changes is the thickness.", "A free film of a compound in the phase monoclinic (P2₁/c) with (110) faces, 3 layers of cations thick, at its crystal's own lattice, bare. What changes is the compound.", "A free film of Hf0.5Zr0.5O2 with faces that come from the fluorite cube's {110}, 3 layers of cations thick, at its crystal's own lattice, bare. What changes is the phase and its face."], "method": "Plane-wave PAW DFT in VASP 6.6.1, with static nuclei and a 600 eV cutoff, on a neutral periodic film of Zr3Hf3O12 with 14 Å of vacuum and a dipole correction. It was cut from the crystal's r²SCAN+rVV10 structure (indexed on a cell of 5.109, 5.208 and 5.269 Å at 90.0°, 99.2° and 90.0°), with a face of 5.269 × 7.295 Å at 96.4°. Hf and Zr fill alternate planes, which cross the film. Energies are on a 2×1 k-mesh that is shifted off Γ. Levels are on a 2×2 one with Γ, which can miss a band's edge, and so are HSE06's energies, as differences from r²SCAN+rVV10's. One-shot HSE06 is HSE06's energy and levels on r²SCAN+rVV10's orbitals, without self-consistency. There is no vibrational energy, substrate or electrode. The learned potential PET-MAD, with an electrostatic term of ours, relaxed 948 arrangements of a face on 2 cuts between the layers of cations, with the inside held, and then 19 whole films. It also relaxed 4 starts made from the forms that like films take at another thickness or strain, in a smaller cell or in a like compound, or from its own with Hf and Zr exchanged. With steps from PET-MAD, r²SCAN+rVV10 relaxed 4 structures, and this is the lowest that keeps the phase. The others ended -0.16, -0.46 and -0.76 eV from it. No larger cell was searched, and no other phase unless this film or a like one fell into it. Every atom was free, with no symmetry. The other functionals' values are single points on that structure and on its crystal's. By our own marks, a film keeps its phase if at most a twentieth of its middle layers' bonds break, as few are new, and as vectors they lie within 0.42 Å of the crystal's on average. A bond that moves by over 1.2 Å counts as broken.", "known_errors": ["r²SCAN+rVV10's bare surface energies, as means over Wulff shapes, against 17 measured on oxides, nearly all by calorimetry on powders: 28% off on average (our mark is 25%), and 7 are too large in size; the changes between them are 79% off (mark 50%), and 37 of 49 go the right way. This missed our marks. The measurements disagree too: monoclinic ZrO2 has 3.45 J/m² by its heat of solution (Radha et al., 2009), and 1.93 by that of adsorbing water (Drazin and Castro, 2015).", "r²SCAN+rVV10's shifts of the outer atoms, against 18 from diffraction on TiO2, Al2O3, MgO and ZnO: 64% off on average (our mark is 40%), and 12 are too large in size; 16 of 18 have the right sign. This missed our marks.", "The crystals' ionisation energies in HSE06, one-shot or self-consistent, against 9 from photoemission on oxides and GaN: 7% off on average (our mark is 10%), and 3 are too large in size; the changes between them are 71% off (mark 50%), and 24 of 27 go the right way. This missed our marks.", "A search with twice the effort, from another seed, found a lower form, by over 0.02 J/m², in 0 of 40 bare films that keep their phase. The largest gain was 0.00 J/m², or 0% of their mean surface energy.", "The records give the forms so found, but a film with no such start may have missed as much.", "In PBEsol, Quantum ESPRESSO's energies for each area differ from VASP's by 1.1% on average, in 82 of our bare films.", "On average over the 306 of our bare Hf0.5Zr0.5O2 films that had both, one-shot HSE06 differs from self-consistent HSE06 by 0.2% in the energy for each area, +0.05 eV (+0.6%) in the ionisation energy and +0.13 eV (+2.4%) in the gap."], "doubts": ["Some of these results are doubtful; see the notes after them."], "thickness_at_the_crystal's_density_nm": 0.54, "r²SCAN+rVV10_phase": "Of the 17 bonds that its middle has as cut, it has broken 0, and it has made 0 new. As vectors they lie 0.21 Å from the crystal's. The coordination there is 6.4. So it keeps its phase. It is only metastable, as another film that was found lies 0.76 eV a cell (127 meV per cation) lower in r²SCAN+rVV10, at the same lattice. Of the 17 bonds that that one's middle has as cut, it has broken 5, and it has made 1 new. As vectors they lie 0.95 Å from the crystal's. The coordination there is 5.8. So it has left its phase, as it was cut.", "energies": {"about": "The film's energy over that of its crystal, for the area of its two faces, so it's their mean.", "surface_energy_J_per_m2": {"r²SCAN+rVV10": 2.126, "r²SCAN": 1.91, "PBEsol": 1.8, "LDA": 2.031, "one-shot HSE06": 1.793, "HSE06": 1.789, "spread_as_percent_of_the_main_value": 16}, "the_compound's_usual_phase": "monoclinic (P2₁/c)", "the_film's_energy_over_that_phase's_crystal_meV_per_cation": {"r²SCAN+rVV10": 1689.7, "r²SCAN": 1517.9, "PBEsol": 1430.7, "LDA": 1614.5, "one-shot HSE06": 1424.7, "HSE06": 1422.1}, "its_own_crystal's_part_of_that_meV_per_cation": {"r²SCAN+rVV10": 0.4, "r²SCAN": 0.3, "PBEsol": 0.1, "LDA": 0.3, "one-shot HSE06": 0.1, "HSE06": 0.1}}, "r²SCAN+rVV10_stress": {"about": "The film's stress beyond its crystal's, as the mean of its two faces. It's positive where a face would shrink, and x is along the cell's first axis.", "surface_stress_N_per_m": {"xx": -0.2, "yy": 4.47, "xy": 0.22}}, "levels_eV": {"the_top's_vacuum_over_the_bottom's": {"r²SCAN+rVV10": -0.04, "r²SCAN": -0.04, "PBEsol": -0.03, "LDA": -0.03, "HSE06": -0.05}, "about_the_edges": "Against the vacuum beside each face. The film's own edges are its last filled and first empty levels, wherever in the film they lie. The crystal's edges are those of the bulk, placed by the mean potential at the middle layers' cations, so they leave out surface states and confinement.", "the_film's_own_edges": {"r²SCAN+rVV10": {"top": {"ionisation_energy": 5.35, "electron_affinity": 1.83}, "bottom": {"ionisation_energy": 5.4, "electron_affinity": 1.87}, "gap": 3.52}, "one-shot HSE06": {"top": {"ionisation_energy": 6.11, "electron_affinity": 1.58}, "bottom": {"ionisation_energy": 6.16, "electron_affinity": 1.62}, "gap": 4.53}, "HSE06": {"top": {"ionisation_energy": 6.03, "electron_affinity": 1.62}, "bottom": {"ionisation_energy": 6.08, "electron_affinity": 1.68}, "gap": 4.4}}, "the_crystal's_edges": {"r²SCAN+rVV10": {"top": {"ionisation_energy": 5.94, "electron_affinity": 1.61}, "bottom": {"ionisation_energy": 5.98, "electron_affinity": 1.66}, "gap": 4.32}, "one-shot HSE06": {"top": {"ionisation_energy": 6.67, "electron_affinity": 1.17}, "bottom": {"ionisation_energy": 6.71, "electron_affinity": 1.21}, "gap": 5.5}, "HSE06": {"top": {"ionisation_energy": 6.58, "electron_affinity": 1.17}, "bottom": {"ionisation_energy": 6.64, "electron_affinity": 1.23}, "gap": 5.41}}}, "r²SCAN+rVV10_structure": {"about": "Coordinations are Hoppe's effective ones, with their weighted bond lengths. An anion's charge is Bader's, with its hydrogens'. A face's anions are those down to 1.2 Å under its outer layer of cations.", "space_group_within_0.05_A": "P1", "its_cut_leaves_two_like_faces": false, "the_crystal": {"coordination": 6.7, "bond_A": 2.134, "bader_charge_e": 2.66, "anions": ["4 O on 3 cations at 2.09 Å, -1.31 e", "4 O on 4 cations at 2.20 Å, -1.36 e"]}, "layers_of_cations_from_the_top": {"coordination": [4.5, 6.4, 5.3], "bond_A": [2.049, 2.14, 2.071], "bader_charge_e": [2.58, 2.64, 2.59]}, "spacings_between_them_A": [2.006, 1.423], "their_changes_from_the_crystal's_percent": [-4.9, -5.9], "each_face's_anions_and_any_foreign_ones_inside": {"top": ["2 O on 2 cations at 2.02 Å, -1.26 e", "2 O on 3 cations at 2.19 Å, -1.35 e"], "bottom": ["1 O on 2 cations at 2.00 Å, -1.25 e", "4 O on 3 cations at 2.13 Å, -1.31 e"]}, "cell_A": [[5.269, 0.0, 0.0], [-0.817, 7.249, 0.0], [0.0, 0.0, 18.6]], "fractional_positions": {"O": "0.8609 0.2682 0.6239; 0.0471 0.7694 0.5785; 0.5761 0.7880 0.5722; 0.4172 0.4018 0.5690; 0.6324 0.0876 0.5003; 0.1205 0.0707 0.4967; 0.8046 0.4693 0.4877; 0.3015 0.5704 0.4459; 0.9820 0.7984 0.4027; 0.5012 0.9104 0.3928; 0.1298 0.2718 0.3826; 0.6625 0.3018 0.3761", "Hf": "0.7620 0.5198 0.5879; 0.3273 0.8328 0.4869; 0.8390 0.0513 0.4067", "Zr": "0.8606 0.0117 0.5804; 0.4102 0.3106 0.4656; 0.9566 0.5124 0.3928"}}, "notes_on_the_results": {"doubts": ["Any faces with which it leaves its phase are passed over, so its faces needn't be those that it has at other thicknesses.", "No barrier towards the lower film was calculated, so this one may only rest on a shoulder on the way there."]}, "run_times": ["a crystal's r²SCAN+rVV10 relaxation in VASP, with steps from PET-MAD, 6 runs (12 to 24 atoms): 246 to 776 s each on 16 vCPUs (AMD EPYC, Intel Xeon).", "a search of the faces with the learned potential PET-MAD, 2 runs (18 atoms): 132 to 267 s each on 16 vCPUs (Intel Xeon).", "a film's r²SCAN+rVV10 relaxation in VASP, with steps from PET-MAD, 4 runs (18 atoms): 210 to 316 s each on 8 vCPUs (AMD EPYC, Intel Xeon).", "relaxations with the learned potential PET-MAD (18 atoms): 25 s on 8 vCPUs (AMD EPYC).", "a film's single points in VASP, in r²SCAN+rVV10, r²SCAN, PBEsol and the LDA, with Bader's charges by critic2 (18 atoms): 277 s on 8 vCPUs (AMD EPYC).", "a film's one-shot HSE06 single point in VASP, after one in r²SCAN+rVV10 (18 atoms): 125 s on 16 vCPUs (Intel Xeon).", "a film's HSE06 single point in VASP, after one in r²SCAN+rVV10 (18 atoms): 1,116 s on 16 vCPUs (AMD EPYC).", "a crystal's single points in VASP, in r²SCAN+rVV10, r²SCAN, PBEsol and the LDA, with Bader's charges by critic2 (12 atoms): 167 s on 8 vCPUs (AMD EPYC).", "a crystal's one-shot HSE06 single point in VASP, after one in r²SCAN+rVV10, 3 runs (12 atoms): 180 to 282 s each on 8 vCPUs (AMD EPYC).", "a crystal's HSE06 single point in VASP, after one in r²SCAN+rVV10, 3 runs (12 atoms): 856 to 929 s each on 32 vCPUs (AMD EPYC).", "a crystal's single points in VASP, in r²SCAN+rVV10, r²SCAN, PBEsol and the LDA, with Bader's charges by critic2, 2 runs (12 atoms): 261 to 322 s each on 16 vCPUs (AMD EPYC)."]}